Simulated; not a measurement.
{"formula": "La4BiPSe2", "space_group": "P2/m", "property": "orbital make-up of the electronic states", "method": {"name": "r²SCAN+rVV10, with Löwdin's projections of the states", "program": "our DFT code", "known_error": "In our tests on 61 crystals, our DFT code and VASP agreed within 0.05 eV on a centre and 1 point on a share nine times in ten, but another choice of orbitals often changes a share by 10 to 60% of itself, and typically moves a centre by 0.1 eV, or by 0.3 for an early metal's d and 0.7 for a metal's p."}, "notes": ["Our DFT code projects the states on free atoms' orbitals, made orthogonal by Löwdin's method, and our own script averages over energy, so counts and shares are approximate.", "A shell's centre is the mean energy of the middle 80% of its filled states, over all its element's atoms, and its marks are the means around their 10% and 90% points. Its count includes its share of the bonds, so a formally empty shell has one too.", "Energies are from the Fermi level, and states are counted down to −12 eV, or −17 for La 5d, Bi 6s, Bi 6p, P 3p and Se 4p. A shell may have gaps between its marks, so its centre is a mean and needn't be a level. Weight in a distant band can pull a mark far out, and the centre too.", "Densities of states are of both spins, and are converged to about 5%, except beside narrow peaks and in dips. Those at the Fermi level are averaged over about 0.1 eV, so beside a steep edge they take in its tail.", "The rest of the states lies in shells that aren't named, such as most elements' outer s, or in no orbital, as between the atoms. Most metals' empty p shells aren't projected on, so their neighbours' counts and shares take in part of that weight.", "The d shell of La is wide enough to take in part of the neighbours' states, so its weight in the filled states and at the Fermi level can be too high.", "The f shell of La is empty in the free atom, so its count is mixed in from other states, and its weight in the filled states and at the Fermi level depends much on the projection.", "These states are calculated without spin–orbit coupling, which would split Bi 6p and Se 4p."], "structure": {"cell": {"a": 7.569, "b": 4.389, "c": 7.672, "beta": 109.41}, "sites": [["La", "2m", 0.2432, 0, 0.7329], ["La", "2n", 0.2546, 0.5, 0.2677], ["Bi", "1a", 0, 0, 0], ["P", "1f", 0, 0.5, 0.5], ["Se", "1e", 0.5, 0.5, 0], ["Se", "1g", 0.5, 0, 0.5]], "relaxed_in": "r²SCAN+rVV10", "starting_structure": "a calculated one from the Alexandria database"}, "values": {"filled_shells": {"La 5d": {"electrons_per_atom": 2.0, "centre_eV": null, "lower_mark_eV": null, "upper_mark_eV": -0.4}, "La 4f": {"electrons_per_atom": 0.2, "centre_eV": -2.14, "lower_mark_eV": -4.7, "upper_mark_eV": -0.2}, "Bi 6s": {"electrons_per_atom": 1.5, "centre_eV": -10.81, "lower_mark_eV": -10.9, "upper_mark_eV": -10.7}, "Bi 6p": {"electrons_per_atom": 3.6, "centre_eV": -2.24, "lower_mark_eV": -3.3, "upper_mark_eV": -1.7}, "P 3p": {"electrons_per_atom": 3.8, "centre_eV": -2.61, "lower_mark_eV": -3.2, "upper_mark_eV": -2.1}, "Se 4p": {"electrons_per_atom": 4.5, "centre_eV": -4.18, "lower_mark_eV": -4.8, "upper_mark_eV": -3.0}}, "states_at_the_fermi_level_per_eV_per_atom": 0.43, "mean_states_per_eV_per_atom_in_ranges_from_the_fermi_level": {"−1.5 to 0 eV": 0.18, "−0.3 to 0 eV": 0.41, "0 to 0.3 eV": 0.41, "0 to 1.5 eV": 0.82}, "shares_at_the_fermi_level_percent": {"La 5d": 74, "La 4f": 13, "Bi 6p": 3, "Se 4p": 3, "P 3p": 2, "the rest": 5}, "states_at_the_fermi_level_per_eV_per_atom_of_its_element": {"La 5d": 0.64, "La 4f": 0.11, "Bi 6s": 0.001, "Bi 6p": 0.12, "P 3p": 0.063, "Se 4p": 0.057}}, "ground_state": {"method": "r²SCAN+rVV10", "program": "our DFT code", "energy_above_hull_meV_per_atom": 53, "magnetic_order": "none"}, "notes_on_the_results": {"notes": ["Part of La 5d lies far down, among the s bands, which pull its lower mark down to −8.4 eV, and can pull its centre too, which comes out at −2.94 eV, so neither is given as a value.", "Within 1.5 eV of the Fermi level the density of states, per eV and atom and averaged over about 0.1 eV, is highest (2.37) at the upper end of that range. Within 1.5 eV of the Fermi level it is lowest (0.017) at −1.20 eV."]}, "run_times": {"this_property": ["Our DFT code, r²SCAN+rVV10 single point with density of states (8 atoms, 200 k-points, 1,215-point k-mesh for the density of states): 60 s on 16 vCPUs (Intel Xeon)."]}}